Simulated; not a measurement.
{"what": "the O 1s XPS line, atom by atom", "series": ["the O 1s line in this stack, by the atom's bonds and depth, with typical atoms of the commonest and the most unlike bondings", "the core lines of amorphous HfO₂ on amorphous SiO₂ and of stacks of the same bonding, by the share of Zr among Hf and Zr", "the O 1s line of a film, from that of the amorphous ZrO₂ beside it, by the film", "the O 1s line of O in each bonding at an interface, from that of the amorphous ZrO₂ there, by the stack"], "stack": "amorphous ZrO₂ on amorphous SiO₂", "model": "The clean cell has 225 atoms and is 11.0 × 11.0 Å in the plane. It repeats 12 Å of amorphous ZrO₂ and 12 Å of amorphous SiO₂, with no vacuum. The periodic stack has 12 Å of amorphous ZrO₂ and 12 Å of amorphous SiO₂, with two abrupt interfaces and no hydrogen. Both glasses were melted and quenched together, with walls to keep their cations from mixing, on the learned potential NEP89, and then annealed on the learned potential PET-MAD, while a restraint kept the layers from polarising along the normal. This one was chosen from 12 that r²SCAN relaxed, by their energies, gaps, built-in fields and odd coordinations. It was made with Hf, of which Zr then replaced all. r²SCAN aged it by keeping whichever of 483 local disturbances lowered it, and relaxed its atoms and its period at a fixed area. It is one model of many possible local structures.", "method": "XPS binding energies by ΔSCF in VASP 6.6.1, with plane waves to 420 eV and PAW potentials, in the screened hybrid HSE06, the meta-GGA r²SCAN and the GGA PBEsol, each self-consistent. A binding energy is the total energy with one core electron taken from one atom, less the ground state's, with the atoms held. The valence electrons relax about the hole. The hole is spherical and has no spin, and the other core electrons are frozen, so there are no multiplets, spin–orbit splittings, satellites or widths. The structures were relaxed beforehand in our DFT code's HSE06. The runs have the one k-point (¼, ¼, ¼). The electron leaves the cell, and the hole's periodic images are removed by this study's own solution of Komsa and Pasquarello's model, with the layers' calculated optical permittivities. That leaves a lone hole at its nearest interface, with the thick layer on each side going on for ever, and with any layer of under 8.5 Å between them as it is. No layer has free carriers. The PAW files are O, Si_GW and Zr_sv. VASP's warning from BRMIX comes once, as a charged cell's run starts from neutral atoms' densities, and is harmless there. Where mixing didn't settle, a run went on by direct minimisation, and any error from FEXCP is that first try's.", "known_errors": "Against measurements, this study's HSE06 values (r²SCAN's at metals) were off on average by 0.32 eV (28.4%) in 55 shifts of atoms at interfaces or defects (with the right sign in 50 of the 51 of 0.3 eV or more), 0.33 eV (12.1%) in 16 shifts between layers (with the right sign in 16 of the 16 of 0.3 eV or more) and 0.42 eV (42% of a typical shift of 1 eV) in 38 lines counted from another element's or from a metal's Fermi level. Our marks are 25% with nine right signs in ten for each of the first two groups, and 0.5 eV for the third. By those, the first misses. Without GeO₂'s values, whose miss led us to change Ge's PAW file, the first group was 0.29 eV (26.6%) off, and the first misses. 49 more measured values have no calculated one. A measured peak's assignment to a bonding is itself often inferred, and some were measured on another shell, as Ga's and Ge's 3d. Of the shifts in the first two groups, O's 12 were 0.50 eV (32.1%) off. As a test of the frozen core, HSE06's shifts between gas molecules were set against all-electron ΔSCF in PySCF: O 1s was, on average over 15 shifts, 0.02 eV (1%) off. In r²SCAN, a cell of twice the area moved six shifts in three clean stacks by up to 0.04 eV (4% of a shift of 1 eV), and a 4 × 4 mesh of k-points by up to 0.01. A shift between two layers includes this model's interface dipole. Its error can only be judged from the band offsets, which have the functional's own error too.", "conventions": "A shift is positive where the binding energy is higher, and counts from a layer's mean line in the clean stack: O 1s from that of the amorphous ZrO₂. A mean line is that of the layer's regular inner atoms, with their mean initial state and the mean screening of up to three of them. A shift's initial-state part is that of the core's Kohn–Sham level in the ground state, and its final-state part is the rest, which comes from how the hole is screened. Each binding energy is calculated as a difference from the same line in a gas, and put on an absolute scale by the measured O 1s at 539.9 eV in H₂O (as given in Huang, J. Chem. Theory Comput., 20, 7990, 2024). A shift uses no measured value. The valence edge of amorphous ZrO₂ is its bulk's, at the layer's middle in the clean stack, in each functional's own bands, and a crystal's includes spin–orbit coupling. Its distance from this cell's last filled level is our DFT code's, with r²SCAN's for PBEsol. A measurement from the Fermi level is higher by that level's height over the edge. An IAO charge is an atom's charge in our DFT code's intrinsic atomic orbitals, in HSE06, without the hole. Atoms keep their numbers in the clean stack. A depth counts from the plane that divides two layers, which an interface's own atoms can lie on either side of. Interface 1 is amorphous ZrO₂ under amorphous SiO₂. Interface 2 is amorphous ZrO₂ over amorphous SiO₂.", "mean_lines": [{"line": "O 1s", "layer": "amorphous ZrO₂", "inner_atoms": 40, "of_which_a_hole_counts_in_the_mean": 3, "shift_eV": "the zero", "O 1s binding energy from the valence edge of amorphous ZrO₂, eV": {"HSE06": 527.33, "r²SCAN": 528.03, "PBEsol": 528.45}, "standard_deviation_of_their_initial_state_shifts_in_PBEsol_eV": 0.23, "slope_of_the_layer's_initial_state_shifts_along_z_in_PBEsol_eV_per_nm": -0.21, "part of the line that is screening by the other layers, in the continuum model, eV": 0.06}, {"line": "O 1s", "layer": "amorphous SiO₂", "inner_atoms": 34, "of_which_a_hole_counts_in_the_mean": 3, "shift_eV": {"HSE06": 1.91, "r²SCAN": 1.99, "PBEsol": 1.88}, "O 1s binding energy from the valence edge of amorphous ZrO₂, eV": {"HSE06": 529.24, "r²SCAN": 530.02, "PBEsol": 530.33}, "standard_deviation_of_their_initial_state_shifts_in_PBEsol_eV": 0.18, "slope_of_the_layer's_initial_state_shifts_along_z_in_PBEsol_eV_per_nm": -0.13, "part of the line that is screening by the other layers, in the continuum model, eV": -0.1}], "atoms_with_a_hole": [{"atom": "O163", "place": "5.3 Å into the amorphous ZrO₂ from interface 1", "bonds_angstrom": {"Zr9": 2.042, "Zr8": 2.072, "Zr11": 2.128}, "bond_angles_degrees": [114, 115, 126], "iao_charge": -0.79, "O 1s shift, eV": {"HSE06": 0.28, "r²SCAN": 0.27, "PBEsol": 0.24}, "parts_of_PBEsol's_shift_eV": {"initial_state": 0.2, "final_state": 0.04}}, {"atom": "O86", "place": "4.8 Å into the amorphous ZrO₂ from interface 1", "bonds_angstrom": {"Zr14": 2.052, "Zr30": 2.092, "Zr18": 2.14, "Zr34": 2.574}, "iao_charge": -0.77, "O 1s shift, eV": {"HSE06": -0.02, "r²SCAN": -0.02, "PBEsol": -0.01}, "parts_of_PBEsol's_shift_eV": {"initial_state": -0.04, "final_state": 0.03}}, {"atom": "O64", "place": "4.3 Å into the amorphous ZrO₂ from interface 1", "bonds_angstrom": {"Zr25": 2.078, "Zr14": 2.092, "Zr30": 2.112}, "bond_angles_degrees": [105, 107, 145], "iao_charge": -0.79, "O 1s shift, eV": {"HSE06": -0.39, "r²SCAN": -0.38, "PBEsol": -0.38}, "parts_of_PBEsol's_shift_eV": {"initial_state": -0.35, "final_state": -0.03}}, {"atom": "O195", "place": "2.2 Å into the amorphous ZrO₂ from interface 1", "bonds_angstrom": {"Zr20": 2.144, "Zr10": 2.181, "Zr24": 2.326, "Zr33": 2.343}, "iao_charge": -0.84, "O 1s shift, eV": {"HSE06": -0.05, "r²SCAN": -0.06, "PBEsol": -0.04}, "parts_of_PBEsol's_shift_eV": {"initial_state": -0.02, "final_state": -0.02}}, {"atom": "O114", "place": "2.0 Å into the amorphous ZrO₂ from interface 1", "bonds_angstrom": {"Zr25": 2.182, "Zr36": 2.189, "Zr40": 2.261, "Zr3": 2.265}, "iao_charge": -0.84, "O 1s shift, eV": {"HSE06": 0.51, "r²SCAN": 0.47, "PBEsol": 0.46}, "parts_of_PBEsol's_shift_eV": {"initial_state": 0.42, "final_state": 0.04}}, {"atom": "O177", "place": "1.4 Å into the amorphous ZrO₂ from interface 1", "bonds_angstrom": {"Zr10": 2.054, "Zr36": 2.063, "Zr25": 2.138}, "bond_angles_degrees": [107, 118, 119], "iao_charge": -0.79, "O 1s shift, eV": {"HSE06": 0.2, "r²SCAN": 0.2, "PBEsol": 0.15}, "parts_of_PBEsol's_shift_eV": {"initial_state": 0.03, "final_state": 0.12}}, {"atom": "O210", "place": "1.2 Å into the amorphous ZrO₂ from interface 1", "bonds_angstrom": {"Zr36": 1.931, "Zr1": 1.94}, "bond_angles_degrees": [157], "iao_charge": -0.73, "O 1s shift, eV": {"HSE06": -0.47, "r²SCAN": -0.4, "PBEsol": -0.43}, "parts_of_PBEsol's_shift_eV": {"initial_state": -0.52, "final_state": 0.09}}, {"atom": "O174", "place": "6.1 Å into the amorphous SiO₂ from interface 1", "bonds_angstrom": {"Si137": 1.627, "Si152": 1.635}, "bond_angles_degrees": [129], "iao_charge": -0.93, "O 1s shift, eV": {"HSE06": 1.84, "r²SCAN": 1.92, "PBEsol": 1.79}, "parts_of_PBEsol's_shift_eV": {"initial_state": 0.09, "final_state": 1.7}}, {"atom": "O66", "place": "6.1 Å into the amorphous SiO₂ from interface 1", "bonds_angstrom": {"Si123": 1.571, "Si142": 1.575}, "bond_angles_degrees": [173], "iao_charge": -0.93, "O 1s shift, eV": {"HSE06": 1.76, "r²SCAN": 1.85, "PBEsol": 1.74}, "parts_of_PBEsol's_shift_eV": {"initial_state": -0.27, "final_state": 2.01}}, {"atom": "O167", "place": "5.9 Å into the amorphous SiO₂ from interface 2", "bonds_angstrom": {"Si144": 1.626, "Si137": 1.629}, "bond_angles_degrees": [130], "iao_charge": -0.91, "O 1s shift, eV": {"HSE06": 2.03, "r²SCAN": 2.1, "PBEsol": 1.99}, "parts_of_PBEsol's_shift_eV": {"initial_state": 0.22, "final_state": 1.77}}, {"atom": "O62", "place": "1.4 Å into the amorphous SiO₂ from interface 2", "bonds_angstrom": {"Si132": 1.696, "Si150": 1.706, "Zr21": 2.362}, "bond_angles_degrees": [90, 121, 126], "iao_charge": -0.89, "O 1s shift, eV": {"HSE06": 2.28, "r²SCAN": 2.3, "PBEsol": 2.15}, "parts_of_PBEsol's_shift_eV": {"initial_state": 1.07, "final_state": 1.08}}, {"atom": "O213", "place": "0.6 Å into the amorphous SiO₂ from interface 2", "bonds_angstrom": {"Si138": 1.62, "Zr4": 2.176, "Zr5": 2.228}, "bond_angles_degrees": [91, 106, 126], "iao_charge": -0.87, "O 1s shift, eV": {"HSE06": 0.89, "r²SCAN": 0.88, "PBEsol": 0.82}, "parts_of_PBEsol's_shift_eV": {"initial_state": 0.05, "final_state": 0.77}}, {"atom": "O74", "place": "0.1 Å into the amorphous ZrO₂ from interface 2", "bonds_angstrom": {"Si145": 1.631, "Si149": 1.633}, "bond_angles_degrees": [130], "iao_charge": -0.94, "O 1s shift, eV": {"HSE06": 1.62, "r²SCAN": 1.67, "PBEsol": 1.51}, "parts_of_PBEsol's_shift_eV": {"initial_state": 0.13, "final_state": 1.38}}, {"atom": "O216", "place": "0.5 Å into the amorphous ZrO₂ from interface 2", "bonds_angstrom": {"Si150": 1.587, "Zr28": 2.066}, "bond_angles_degrees": [127], "iao_charge": -0.91, "O 1s shift, eV": {"HSE06": 0.27, "r²SCAN": 0.31, "PBEsol": 0.23}, "parts_of_PBEsol's_shift_eV": {"initial_state": -0.52, "final_state": 0.75}}, {"atom": "O56", "place": "6.1 Å into the amorphous ZrO₂ from interface 2", "bonds_angstrom": {"Zr9": 2.044, "Zr17": 2.086, "Zr29": 2.105}, "bond_angles_degrees": [109, 114, 132], "iao_charge": -0.78, "O 1s shift, eV": {"HSE06": -0.05, "r²SCAN": -0.05, "PBEsol": -0.05}, "parts_of_PBEsol's_shift_eV": {"initial_state": -0.04, "final_state": -0.01}}], "agreement_of_the_functionals_on_those_shifts": {"margin": 0.1, "all methods": {"on_each_atom's_sign": {"agree": 12, "disagree": 0, "too_close_to_tell": 3}, "on_each_pair's_order": {"agree": 97, "disagree": 0, "too_close_to_tell": 8}}, "r²SCAN against HSE06": {"on_each_atom's_sign": {"agree": 12, "disagree": 0, "too_close_to_tell": 3}, "on_each_pair's_order": {"agree": 97, "disagree": 0, "too_close_to_tell": 8}, "mean_difference": 0.024, "mean_absolute_difference_as_percent_of_the_mean_size": 3.9, "mean_absolute_difference_in_changes_between_atoms_as_percent_of_their_mean_size": 4.2}, "PBEsol against HSE06": {"on_each_atom's_sign": {"agree": 12, "disagree": 0, "too_close_to_tell": 3}, "on_each_pair's_order": {"agree": 97, "disagree": 0, "too_close_to_tell": 8}, "mean_difference": -0.0353, "mean_absolute_difference_as_percent_of_the_mean_size": 5.3, "mean_absolute_difference_in_changes_between_atoms_as_percent_of_their_mean_size": 4.8}}, "PBEsol's initial-state shifts of all the O atoms, with no hole": [{"layer": "amorphous ZrO₂", "bonded_to": "two Zr", "atoms": 2, "mean_eV": -0.34, "range_eV": [-0.52, -0.16]}, {"layer": "amorphous ZrO₂", "bonded_to": "three Zr", "atoms": 46, "mean_eV": -0.05, "range_eV": [-0.39, 0.39]}, {"layer": "amorphous ZrO₂", "bonded_to": "four Zr", "atoms": 20, "mean_eV": 0.16, "range_eV": [-0.22, 0.47]}, {"layer": "amorphous SiO₂", "bonded_to": "two Si", "atoms": 56, "mean_eV": 0.09, "range_eV": [-0.28, 0.55]}, {"layer": "amorphous SiO₂", "bonded_to": "two Si and one Zr", "atoms": 2, "mean_eV": 0.95, "range_eV": [0.82, 1.07]}, {"layer": "amorphous SiO₂", "bonded_to": "one Si and one Zr", "atoms": 13, "mean_eV": -0.42, "range_eV": [-0.67, 0.04]}, {"layer": "amorphous SiO₂", "bonded_to": "two Zr and one Si", "atoms": 11, "mean_eV": 0.17, "range_eV": [-0.05, 0.59]}], "median minutes for one hole on 32 CPUs, with each functional starting from the last one's orbitals": {"PBEsol": 3.2, "r²SCAN": 4.6, "HSE06": 21.9}, "run_times": ["single points of the ground state in VASP, in PBEsol, then r²SCAN, then HSE06 (225 atoms): 1,690 s on 32 vCPUs (Intel Xeon).", "single points with a core hole in VASP, in PBEsol, then r²SCAN, then HSE06, 15 runs (225 atoms): 1,356 to 2,719 s each on 32 vCPUs (AMD EPYC, Intel Xeon)."]}